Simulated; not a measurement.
{"formula": "C5H12ClNO2", "space_group": "P2_1", "property": "relaxed structure and formation energy", "method": {"name": "r²SCAN+rVV10", "program": "dft", "known_error": "On molecular and organic crystals with hydrogen in our tests, none with a Hubbard U, it put 14 formation energies 0.1 eV per atom below their measured enthalpies, and made volumes 5% too small, on average. Its competing phases and elements may have used any of our builds. Put on one zero, their energies agreed within 0.13 meV per atom in nine of ten, but about one magnetic run in fifty ended in another state."}, "notes": ["The hull is built from a list of measured and predicted phases of these elements, in the same method. Most of those were relaxed by a learned potential and then loosely by DFT, which in a few left the potential's cell as it was.", "The formation energy leaves out zero-point energy, which matters with so much hydrogen, and in our tests those of compounds rich in N–H bonds lay 0.06 to 0.19 eV per atom below their measured enthalpies.", "The cohesive energy is relative to free atoms, and not to free molecules.", "An organic compound can lie far above the hull and still keep, since its bonds change only over high barriers.", "The groups are judged by their atoms' distances, and leave out bonds to metals.", "A label such as C1 counts that element's sites, in the structure's order.", "The formation energy is relative to graphite, H₂ molecules, O₂ molecules, N₂ molecules and Cl₂ molecules.", "Our list of phases has no other structure of this formula, so none was compared.", "In a crystal of molecules, the gap in r²SCAN+rVV10 was typically 35 to 45% narrower than by G₀W₀ in our tests."], "structure": {"cell": {"a": 5.396, "b": 7.031, "c": 9.708, "beta": 92.97}, "sites": [["C", "2a", 0.0794, 0, 0.3307], ["C", "2a", 0.0912, 0.7466, 0.083], ["C", "2a", 0.2912, 0.8636, 0.3109], ["C", "2a", 0.3291, 0.8158, 0.1586], ["C", "2a", 0.4425, 0.9828, 0.084], ["H", "2a", -0.0167, 0.1176, 0.8719], ["H", "2a", 0.0152, 0.7586, 0.6971], ["H", "2a", 0.0534, 0.3556, 0.9171], ["H", "2a", 0.0649, 0.6327, 0.3663], ["H", "2a", 0.1269, 0.7166, -0.0244], ["H", "2a", 0.2469, 0.7218, 0.4942], ["H", "2a", 0.3088, 0.0973, 0.0654], ["H", "2a", 0.3742, 0.5871, 0.3742], ["H", "2a", 0.4628, 0.9245, 0.356], ["H", "2a", 0.5033, 0.9346, -0.0158], ["H", "2a", 0.3991, 0.5415, 0.8558], ["H", "2a", 0.4657, 0.7004, 0.1626], ["O", "2a", 0.1318, 0.1739, 0.2908], ["O", "2a", 0.1169, 0.451, 0.624], ["N", "2a", 0.2394, 0.6885, 0.3905], ["Cl", "2a", 0.2803, 0.9441, 0.6648]], "relaxed_in": "r²SCAN+rVV10", "before_relaxation": {"source": "a measured one from the Crystallography Open Database", "space_group": "P2_1", "cell": {"a": 5.43, "b": 7.072, "c": 10.394, "beta": 91.42}, "sites": [["C", "2a", 0.0629, 0, 0.3262], ["C", "2a", 0.0868, 0.7285, 0.1033], ["C", "2a", 0.2803, 0.8706, 0.3083], ["C", "2a", 0.3216, 0.8101, 0.1664], ["C", "2a", 0.4288, 0.9729, 0.091], ["H", "2a", 0.01, 0.1254, 0.865], ["H", "2a", 0.035, 0.7404, 0.708], ["H", "2a", 0.037, 0.3344, 0.881], ["H", "2a", 0.064, 0.6264, 0.374], ["H", "2a", 0.113, 0.6824, 0.022], ["H", "2a", 0.234, 0.7354, 0.473], ["H", "2a", 0.305, 0.0684, 0.066], ["H", "2a", 0.341, 0.6054, 0.367], ["H", "2a", 0.419, 0.9644, 0.335], ["H", "2a", 0.448, 0.9194, 0.012], ["H", "2a", 0.458, 0.5354, 0.87], ["H", "2a", 0.47, 0.7204, 0.163], ["O", "2a", 0.0973, 0.1676, 0.2764], ["O", "2a", 0.1225, 0.4531, 0.6219], ["N", "2a", 0.2345, 0.6998, 0.3889], ["Cl", "2a", 0.2843, 0.9494, 0.65]]}}, "values": {"formation_energy_eV_per_atom": -0.471, "energy_above_hull_meV_per_atom": 97, "cohesive_energy_eV_per_atom": 4.2, "band_gap_eV": 5.48, "gap_is_direct": true, "least_direct_gap_eV": 5.48, "density_g_per_cm3": 1.39, "volume_Å3_per_atom": 8.76, "magnetic_order": "none", "covalent_groups_of_non_metals_per_formula_unit": {"C5H12NO2": 1}, "dimensions_of_bonding": 0, "is_polar": true, "nearest_neighbours_Å": {"H–O": 1.0, "H–N": 1.03, "C–H": 1.09, "C–O": 1.22, "H–Cl": 1.97}, "neighbours": {"C1": "2 O at 1.22 and 1.32 Å (125° apart) and 1 C at 1.51 Å", "C2 and C5": "3 H at 1.09 Å and 1 C at 1.52 Å", "C3": "1 H at 1.09 Å, 1 N at 1.49 Å and 2 C at 1.51 and 1.54 Å", "C4": "1 H at 1.10 Å and 3 C (2 at 1.52 and 1 at 1.54 Å)", "H1, H3, H5, H7, H9, H10, H11 and H12": "1 C at 1.09 to 1.10 Å", "H2": "1 O at 1.00 Å, facing 1 Cl at 1.97 Å (O–H···Cl 174°)", "H4 and H6": "1 N at 1.03 to 1.04 Å, facing 1 Cl at 2.28 to 2.29 Å (N–H···Cl 150 to 166°)", "H8": "1 N at 1.04 Å, facing 1 Cl at 2.17 Å (N–H···Cl 164°)", "O1": "1 H at 1.00 Å and 1 C at 1.32 Å", "O2": "1 C at 1.22 Å", "N": "3 H (1 at 1.03 and 2 at 1.04 Å) and 1 C at 1.49 Å", "Cl": "1 H at 1.97 Å"}, "lowest_mixture_of_other_formulas": [{"formula": "H2O", "space_group": "R-3", "share_of_atoms": 0.286, "formation_energy_eV_per_atom": -1.067, "structure_is_from": "the Materials Project"}, {"formula": "NH4Cl", "space_group": "P-43m", "share_of_atoms": 0.286, "formation_energy_eV_per_atom": -0.706, "structure_is_from": "the Materials Project"}, {"formula": "CH4", "space_group": "I-43m", "share_of_atoms": 0.238, "formation_energy_eV_per_atom": -0.258, "structure_is_from": "the Materials Project"}, {"formula": "C", "share_of_atoms": 0.191}], "energy_above_that_mixture_meV_per_atom": 97}, "measured": ["The calculation began from the structure of COD 5000019 (Ando et al., Acta Crystallographica, 1967, doi:10.1107/S0365110X67002300).", "Measured: volume 9.50 Å³/atom (diffraction)."], "notes_on_the_results": {"notes": ["DFT reaches this structure both by itself and after a learned potential has taken the relaxation's first steps. No distortion of lower symmetry was looked for, except any that an order of spins or orbitals brings, so the crystal may be unstable against one.", "Its volume ends 8% smaller and its cell's c ends 7% shorter than in the measured structure from which it began. The calculation leaves out thermal and zero-point expansion.", "The strongest bonds, judged by their lengths, form separate C₅H₁₂O₂N groups and single Cl atoms, and the shortest contact between those is H–Cl at 1.97 Å. Between atoms other than H it is O–N at 2.92 Å.", "The relaxed crystal is itself among the listed phases, and the Materials Project or the COD lists a sample in its space group.", "No moments survive from a start with parallel spins.", "The band gap is direct, at the zone-boundary point k = (0.5, 0, 0). The valence bands are as high at the zone-boundary point k = (0, 0, 0.5), to within 0.01 eV. Here k is in the reciprocal axes of the conventional cell."]}, "run_times": {"relaxation_and_ground_state": ["The learned potential PET-MAD, first guess at the structure, which DFT may not use (42 atoms): 26 s on 4 vCPUs (AMD EPYC).", "r²SCAN+rVV10 single point, 2 runs (42 atoms, 30 k-points, spin-polarised): 17 to 22 s each on 16 vCPUs (Intel Xeon).", "r²SCAN+rVV10 relaxation, 5 runs (42 atoms): from 9 s (16 k-points, 3 steps) to 45 s (18 k-points, 11 steps) on 16 vCPUs (Intel Xeon), summing to 2.2 min.", "r²SCAN+rVV10 single point with band energies, 2 runs (42 atoms, 30 k-points): 21 s (bands at 35 k-points) and 32 s (bands at 71 k-points) on 16 vCPUs (Intel Xeon).", "Together these used 62 vCPU-minutes."]}}